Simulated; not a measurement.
{"formula": "Tl6SnBr8", "space_group": "R-3", "property": "orbital make-up of the electronic states", "method": {"name": "r²SCAN+rVV10, with Löwdin's projections of the states", "program": "our DFT code", "known_error": "In our tests on 61 crystals, our DFT code and VASP agreed within 0.05 eV on a centre and 1 point on a share nine times in ten, but another choice of orbitals often changes a share by 10 to 60% of itself, and typically moves a centre by 0.1 eV, or by 0.3 for an early metal's d and 0.7 for a metal's p."}, "notes": ["Our DFT code projects the states on free atoms' orbitals, made orthogonal by Löwdin's method, and our own script averages over energy, so counts and shares are approximate.", "A shell's centre is the mean energy of the middle 80% of its filled states, over all its element's atoms, and its marks are the means around their 10% and 90% points. Its count includes its share of the bonds, so a formally empty shell has one too.", "Energies are from the valence-band top, and states are counted down to −17 eV. A shell may have gaps between its marks, so its centre is a mean and needn't be a level. Weight in a distant band can pull a mark far out, and the centre too.", "The shares of the highest filled and the lowest empty state are means over any states that are degenerate with them. Those within 0.3 eV can differ, since a flatter band nearby can outweigh that state.", "The rest of the states lies in shells that aren't named, such as most elements' outer s, or in no orbital, as between the atoms.", "These states are calculated without spin–orbit coupling, which would split Br 4p, Sn 5p and Tl 6p.", "The remaining notes are on the crystal's structure and ground state.", "Without spin–orbit coupling, the gap in r²SCAN+rVV10 of a halide of Tl or Pb is typically about 10% too narrow.", "With spin–orbit coupling a gap in r²SCAN+rVV10 is usually too narrow, so it needn't be nearer the real one than the gap without."], "structure": {"cell": {"a": 9.709, "c": 19.192}, "sites": [["Tl", "18f", 0.0134, 0.4008, 0.9221], ["Sn", "3a", 0, 0, 0], ["Br", "6c", 0, 0, 0.3331], ["Br", "18f", 0.0037, 0.2528, 0.0873]], "relaxed_in": "r²SCAN+rVV10", "starting_structure": "a calculated one from the Alexandria database"}, "values": {"filled_shells": {"Tl 6s": {"electrons_per_atom": 1.9, "centre_eV": -3.92, "lower_mark_eV": -5.4, "upper_mark_eV": -0.8}, "Tl 6p": {"electrons_per_atom": 0.8, "centre_eV": null, "lower_mark_eV": null, "upper_mark_eV": -1.4}, "Sn 5s": {"electrons_per_atom": 1.9, "centre_eV": -4.86, "lower_mark_eV": -7.0, "upper_mark_eV": -0.1}, "Sn 5p": {"electrons_per_atom": 1.5, "centre_eV": null, "lower_mark_eV": null, "upper_mark_eV": -2.2}, "Br 4p": {"electrons_per_atom": 5.4, "centre_eV": -2.01, "lower_mark_eV": -4.0, "upper_mark_eV": -0.8}}, "shares_within_0.3_eV_of_the_valence_band_top_percent": {"Br 4p": 62, "Sn 5s": 23, "Tl 6s": 9, "Tl 6p": 4, "the rest": 1}, "shares_within_0.3_eV_of_the_conduction_band_bottom_percent": {"Tl 6p": 57, "Sn 5p": 21, "Br 4p": 10, "Tl 6s": 1, "the rest": 12}, "shares_of_the_highest_filled_state_percent": {"Br 4p": 63, "Sn 5s": 21, "Tl 6s": 11, "Tl 6p": 3, "the rest": 1}, "shares_of_the_lowest_empty_state_percent": {"Tl 6p": 62, "Sn 5p": 19, "Br 4p": 6, "Tl 6s": 1, "Sn 5s": 1, "the rest": 12}}, "ground_state": {"method": "r²SCAN+rVV10", "program": "our DFT code", "energy_above_hull_meV_per_atom": 35, "magnetic_order": "none"}, "notes_on_the_results": {"notes": ["Part of Tl 6p lies far down, among the s bands, which pull its lower mark down to −14.4 eV, and can pull its centre too, which comes out at −4.37 eV, so neither is given as a value.", "Part of Sn 5p lies far down, among the s bands, which pull its lower mark down to −13.9 eV, and can pull its centre too, which comes out at −4.33 eV, so neither is given as a value."]}, "run_times": {"this_property": ["Our DFT code, r²SCAN+rVV10 single point with density of states (15 atoms, 4×4×4 k-mesh, 8×8×8 k-mesh for the density of states): 59 s on 16 vCPUs (Intel Xeon)."]}}